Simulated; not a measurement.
{"formula": "ZrSb2", "space_group": "Pnnm", "property": "surface energy and work function", "of": {"face": "(1 1 0)", "termination": "half a plane of Sb, with Sb at 0.29 Å beneath it as cut"}, "method": {"name": "r²SCAN on a slab", "program": "dft", "known_error": "In our r²SCAN tests, work functions were 0.2 eV too low on average and up to 0.7 (37 faces of 16 crystals), and five elements' mean surface energies within 21% of measurement; compounds' are untested."}, "notes": ["The surface stress is rough: in our test on one face of a metal, it went from 0.8 to 1.9 N/m with the mesh and the thickness.", "The cut leaves half of one plane on each side, and a face that ends in a whole plane can have very different values.", "The cut breaks 14.1 Zr–Sb (2.98 to 3.46 Å) and 2.8 Sb–Sb (2.92 Å) bonds per nm², for the two new faces together.", "The slab is bare and stoichiometric. A learned potential (PET-OMat) chose its cut and starting positions, from which r²SCAN relaxed it. A reconstruction may have been missed, and no other thickness was tried.", "The values leave out spin–orbit coupling."], "caution": "Some of these results are doubtful; see the notes after them.", "values": {"surface_energy_J_per_m2": 0.89, "work_function_eV": 4.55, "tensile_surface_stress_averaged_over_directions_N_per_m": 0.7, "outer_atoms_move_out_from_slab_middle_A": {"Sb": 0.08}}, "structure": {"cell": {"a": 10.059, "b": 15.064, "c": 3.924}, "sites": [["Zr", "4g", 0.0198, 0.2509, 0], ["Zr", "4g", 0.1689, 0.5071, 0], ["Sb", "4g", 0.1163, 0.0582, 0], ["Sb", "4g", 0.2714, 0.6978, 0], ["Sb", "4g", 0.3366, 0.3408, 0], ["Sb", "4g", 0.4883, 0.8976, 0]], "relaxed_in": "r²SCAN", "starting_structure": "a measured one from the Crystallography Open Database", "slab": {"atoms": 48, "thickness_A": 16.7, "surface_cell": {"a": 3.92, "b": 18.11, "gamma": 90.0}}}, "ground_state": {"method": "r²SCAN", "program": "dft", "energy_above_hull_meV_per_atom": 0, "magnetic_order": "none"}, "notes_on_the_results": {"notes": ["Relaxing moves Sb atoms by up to 1.2 Å, so the values are of a face that has rearranged, and may no longer end as it was cut.", "Another cut of this face gives 0.9 J/m², as the mean of its two sides."]}, "run_times": {"this_property": ["The learned potential PET-OMat, first guess at the structure, which DFT may not use (24 atoms): 8 s on 4 vCPUs (AMD EPYC).", "The learned potential PET-OMat, screening and relaxations of candidate slabs, 4 runs: from 70 s (at most 112 atoms, 1 face) to 5.3 min (at most 112 atoms, 13 faces) on 16 vCPUs (AMD EPYC), summing to 11 min.", "r²SCAN relaxation in a fixed cell, 5 runs (cell with vacuum): from 50 s (24 atoms, 40 k-points, 5 steps) to 3.4 min (48 atoms, 20 k-points, 8 steps) on 16 vCPUs (AMD EPYC), summing to 10 min.", "r²SCAN single point, 9 runs: from 49 s (24 atoms, 420 k-points) to 97 s (48 atoms, 42 k-points, cell with vacuum) on 16 vCPUs (AMD EPYC), summing to 10 min.", "Together these used 8.4 vCPU-hours.", "These runs were for 5 cuts of its faces together."]}}